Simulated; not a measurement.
{"formula": "BaMnPtO6", "space_group": "P312", "property": "refractive index and optical absorption", "method": {"name": "r²SCAN by independent particles, moved to HSE06's gap, without excitons, local fields, phonons or spin–orbit coupling", "program": "dft", "known_error": "In our test on PbTe, whose gap spin–orbit coupling nearly closes, this method falsely made it a solar cell of 28% efficiency."}, "notes": ["Spin–orbit coupling, which is left out, may change the gap and this spectrum.", "The onsets share the error of HSE06's gap. In our tests on 44 magnetic insulators of 3d metals, HSE06 missed the measured gap, mostly an edge of absorption, by 0.7 eV on average, and was usually too wide.", "The remaining notes are on the crystal's structure and ground state.", "With spin–orbit coupling a gap in r²SCAN is usually too narrow, so it needn't be nearer the real one than the gap without.", "The magnetic orders were compared without spin–orbit coupling, which is strong on Pt, and can change which is lowest.", "r²SCAN can choose the wrong magnetic order, or give one to a crystal that really has none."], "caution": "Some of these results are doubtful; see the notes after them.", "values": {"refractive_index_at_long_wavelengths": 2.78, "electronic_permittivity": 7.81, "refractive_index_at_589_nm": 1.46, "refractive_index_at_589_nm_by_polarisation": {"across c": 1.13, "along c": 2.11}, "birefringence_at_long_wavelengths": 0.558, "birefringence_at_589_nm": 0.986, "abbe_number": null, "onset_of_direct_absorption_at_1_per_μm_eV": 1.56, "onset_above_band_gap_eV": 0.33, "onset_of_direct_absorption_at_10_per_μm_eV": 1.62, "direct_absorption_at_589_nm_per_μm": 49, "efficiency_of_an_ideal_solar_cell_0.5_μm_thick_by_direct_absorption_percent": 22.9}, "structure": {"cell": {"a": 5.119, "c": 5.71}, "sites": [["Ba", "1a", 0, 0, 0], ["Mn", "1d", "1/3", "2/3", 0.5], ["Pt", "1f", "2/3", "1/3", 0.5], ["O", "6l", 0.0113, 0.3929, 0.6867]], "relaxed_in": "r²SCAN", "starting_structure": "a calculated one from the Alexandria database"}, "ground_state": {"method": "r²SCAN", "program": "dft", "energy_above_hull_meV_per_atom": 79, "magnetic_order": "antiferromagnetic"}, "notes_on_the_results": {"notes": ["Spin–orbit coupling takes much of r²SCAN's gap, so this spectrum, which lacks it, may be far from the real one.", "Every transition is moved up by 0.96 eV, which makes the least direct gap 1.56 eV, as in HSE06. The band gap in HSE06 is 1.24 eV, and without phonons nothing is absorbed between the two.", "The transition across r²SCAN's least direct gap is weak: its Kane energy 2|p|²/m is 0.01 eV, as a mean over polarisations (0.02 across c and 0.00 along c). That is summed over the 2 transitions within about 0.03 eV of the lowest. No transition at that point up to 3.0 eV higher has a mean Kane energy of 1 eV. But absorption is strong just above that gap, so the transition across the least direct gap doesn't describe the edge.", "The polarisations' onsets lie close together: their spread, from where one reaches 1 per μm to where all do, is 0.07 eV.", "Up to 9 eV, the mean ε₂, smoothed by 0.1 eV, has 7 peaks, of which the lowest in energy and the most prominent are 16 at 1.9 eV, 4.5 at 3.9 eV, 6.0 at 5.1 eV and 7.4 at 6.5 eV.", "Light of 589 nm lies above the direct gap, so the index there is the real part of a complex one, which we haven't tested and which can change fast with the wavelength. The mean index doesn't rise from 656 nm to 486, where it is 3.69 and 1.75, so it has no Abbe number.", "The mean indices, the absorption, its onsets and the efficiency are from n and k averaged over the three principal polarisations, whose permittivities are the eigenvalues of the complex tensor. The electronic permittivity is the mean of those eigenvalues in the static limit, and so needn't be the mean index squared. At 589 nm the three polarisations have indices of 1.13, 1.13 and 2.11, and coefficients 4πk/λ of 66, 66 and 15 per μm. Where the polarisations differ much, a real film or powder can be far from their mean, depending on its grains' size and orientation. For the first and second polarisations, ε₁ is negative, and a flat face would reflect 68% of the light, so the coefficient says how fast light dies away inside the crystal, and not how much of a beam is absorbed. Strong transitions at lower photon energies push at least one polarisation's ε₁ near or below zero there. Local fields and those transitions' lifetimes would move and weaken that resonance, so the values at this wavelength are only rough.", "Sunlight (AM1.5G) offers 38.1 mA/cm² above the band gap of 1.24 eV, of which a film 500 nm thick on a mirror, with no reflection at its front, absorbs 26.6 by direct transitions. With only the radiative loss of a perfect absorber with that gap, a film's efficiency would be 22.9%. With so indirect a gap a real film also absorbs with a phonon's help, as silicon does, and could be far more efficient. That is as uncertain as the absorption near the edge.", "The shift exceeds the gap that it corrects, so the strength of the absorption near the edge is uncertain. Where that absorption is strong, the index is uncertain too, even at long wavelengths. In a magnet one shift for all transitions is crude, and those within an ion's own shell, which colour many such crystals, are missing. If p, d or f levels of Pt form a band edge, spin–orbit coupling mixes them, which can brighten a weak or forbidden transition, though not one that parity forbids.", "HSE06 can hold up moments and open a false gap in a compound of a 4d or 5d metal that is really a metal, as many ruthenates and molybdates are.", "The remaining notes are on the crystal's structure and ground state.", "Without a U, the gap in r²SCAN of a compound with moments on an open d shell can be several times too narrow."]}, "run_times": {"this_property": ["HSE06 single point with band energies (18 atoms, 32 k-points, bands at 2 k-points, spin-polarised): 65 s on 16 vCPUs (AMD EPYC).", "r²SCAN single point with independent-particle optics (18 atoms, 256 k-points, 165 bands, k·p interpolation between the k-points, spin-polarised): 68 s on 16 vCPUs (AMD EPYC).", "r²SCAN single point with independent-particle optics (18 atoms, 256 k-points, 1 k-point for the optics, 54 empty bands, spin-polarised): 44 s on 16 vCPUs (AMD EPYC).", "Together these used 47 vCPU-minutes."]}}